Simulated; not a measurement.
{"formula": "GaAl(BO3)2", "space_group": "R-3", "property": "surface energy and band edges", "of": {"face": "(0 1 -1 2)", "termination": "half a plane of O, with half a plane of B2O2 at 1.07 Å, half a plane of O at 2.08 Å and GaAl at 2.75 Å beneath it as cut"}, "method": {"name": "r²SCAN on a slab, with HSE06 for the band edges that are marked so", "program": "dft", "known_error": "In our tests on ten faces, ionisation energies were on average 0.4 eV off in HSE06 and 0.8 in r²SCAN, and up to 1.1 and 1.7 too low (MgO), and seven faces' affinities 0.3 and 0.4 eV off on average, and up to 0.9 and 1.2; the surface energy is untested."}, "notes": ["The band edges are the crystal's own, and leave out the face's states in the gap.", "The cut isn't flat, but goes round some atoms.", "The cut breaks 16.6 Ga–O (2.00 Å) and 8.3 Al–O (1.92 Å) bonds per nm², for the two new faces together.", "The slab is bare and stoichiometric. A learned potential (PET-OMat) chose its cut and starting positions, from which r²SCAN relaxed it, with its middle held. A reconstruction may have been missed.", "The remaining notes are on the crystal's structure and ground state.", "The gap in r²SCAN is typically 20 to 30% too narrow, by our tests."], "caution": "Some of these results are doubtful; see the notes after them.", "values": {"surface_energy_J_per_m2": 1.31, "ionisation_energy_eV": 8.85, "electron_affinity_eV": 2.99, "ionisation_energy_hse06_eV": 9.7, "electron_affinity_hse06_eV": 2.64, "gap_at_face_eV": 4.39, "filled_surface_states_above_valence_top_eV": 0.76, "empty_surface_states_below_conduction_bottom_eV": 0.71, "tensile_surface_stress_averaged_over_directions_N_per_m": 2.0, "outer_atoms_move_out_from_slab_middle_A": {"O": -1.82}}, "structure": {"cell": {"a": 4.519, "c": 13.97}, "sites": [["Ga", "3a", 0, 0, 0], ["Al", "3b", 0, 0, 0.5], ["B", "6c", 0, 0, 0.2482], ["O", "18f", 0.0094, 0.3092, 0.2482]], "relaxed_in": "r²SCAN", "starting_structure": "a calculated one from the Alexandria database", "slab": {"atoms": 50, "thickness_A": 17.1, "surface_cell": {"a": 4.52, "b": 5.34, "gamma": 90.0}}}, "ground_state": {"method": "r²SCAN", "program": "dft", "energy_above_hull_meV_per_atom": 0, "magnetic_order": "none"}, "notes_on_the_results": {"notes": ["Relaxing moves O atoms by up to 2.1 Å, so the values are of a face that has rearranged, and may no longer end as it was cut.", "Another cut of this face gives 1.31 J/m²."]}, "run_times": {"this_property": ["The learned potential PET-OMat, first guess at the structure, which DFT may not use (10 atoms): 10 s on 4 vCPUs (Intel Xeon).", "The learned potential PET-OMat, screening and relaxations of candidate slabs, 3 runs (at most 128 atoms): from 2.4 min (1 face) to 10 min (13 faces) on 16 vCPUs (AMD EPYC), summing to 15 min.", "r²SCAN relaxation in a fixed cell, 8 runs (cell with vacuum): from 9 s (40 atoms, 12 k-points, 5 steps) to 22 s (100 atoms, 6 k-points, 6 steps) on 16 vCPUs (AMD EPYC), summing to 2.0 min.", "r²SCAN single point, 9 runs (cell with vacuum): from 7 s (30 atoms, 20 k-points) to 24 s (100 atoms, 12 k-points) on 16 vCPUs, summing to 2.1 min.", "r²SCAN single point, 6 runs: from 6 s (10 atoms, 150 k-points) to 11 s (40 atoms, 6 k-points, cell with vacuum) on 4 vCPUs (AMD EPYC), summing to 49 s.", "r²SCAN single point with band energies, 4 runs (cell with vacuum): from 30 s (60 atoms, 15 k-points, bands at 29 k-points) to 69 s (100 atoms, 12 k-points, bands at 29 k-points) on 16 vCPUs, summing to 3.3 min.", "r²SCAN single point with band energies, 2 runs (10 atoms, bands at 1 k-point): 5 s (4×4×4 k-mesh) and 5 s (98 k-points) on 4 vCPUs (AMD EPYC).", "HSE06 single point (10 atoms, 4×4×4 k-mesh): 7 s on 16 vCPUs (AMD EPYC).", "HSE06 single point, 4 runs (cell with vacuum): from 21 s (30 atoms, 9 k-points) to 60 s (60 atoms, 6 k-points) on 16 vCPUs, summing to 2.2 min.", "Together these used 6.7 vCPU-hours.", "These runs were for 4 cuts of its faces together."]}}